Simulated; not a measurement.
{"film": "amorphous Ga–Zn oxide (Ga:Zn = 1:1)", "defect": "one H in an oxygen vacancy", "method": "Plane-wave PAW DFT in VASP 6.6.1, with the potentials In_d, Ga_d_GW, Zn, O and H, at 450 eV, in a periodic amorphous cell of about 72 metal atoms, made self-consistent at the one k-point (¼, ¼, ¼). Each run begins with a rough one in PBEsol, which in a charged cell gives a BRMIX warning, as it starts from neutral atoms. Every run is a single point at a structure that r²SCAN relaxed in our DFT code, in a cell that a learned potential had quenched. A defect's structure is a minimum from a search about one site. It needn't be the lowest there, nor its charge the stable one. The cell has one defect for about 100 O, and a uniform background cancels any charge. Its O are matched to the perfect film's by the least movement, which also names any vacant site, and a distance from the defect is from the nearest of that site and its H. r²SCAN and LAK are meta-GGAs, and HSE06 is a screened hybrid. A shift is a core electron's binding energy, as XPS sees it, less its element's mean in the perfect cell. An initial-state shift has no hole, and is that of the depth of r²SCAN's 1s level, for the metals too. A shift with the hole comes from the cost in total energy of taking an electron from one atom's O 1s, In 3d, Ga 2p or Zn 2p shell and out of the cell, while the valence electrons relax, without spin, and the atoms and the other core electrons are held. That cost less the 1s level's depth is set against its mean over eight O, or two atoms of that metal, drawn at random from the perfect cell, and the difference is added to the initial-state shift. A defect's cell is aligned with the perfect one on the levels of the half of the atoms that lie furthest from the defect. The atoms described are any hydroxyl's O, the nearest metal to any H on metal and, where electrons are trapped, the nearby metal or pair of metals whose spheres gain most s electrons in r²SCAN. Beside an H, those must also match the metals that hold the electrons in our DFT code. If that leaves no O or no metal, the most changed one is added, which is that within 4 Å whose 1s level the defect moves most, up or down. In, Ga and Zn count as bonded to O within 2.65, 2.35 and 2.5 Å, and to H within 2.45, 2.2 and 2.25, and H to O within 1.3.", "film's_making": "The film is modelled by 8 cubic, periodic and stoichiometric cells of 162 atoms, with no surface and no hydrogen of their own. A learned potential cooled each from a melt, at 10 K/ps from 1,900 to 700 K, at no pressure. r²SCAN relaxed the cells to zero pressure, though a cube keeps a shear stress of about 1 GPa, and aged them: it put a vacancy (neutral, and +2) or a proton at each O, or a hydride beside each metal atom, relaxed, undid that and relaxed again, and kept any form that was over 0.04 eV lower with no O–O or metal–metal bond. A wider search can still find lower ones. A sputtered or ALD film isn't made so, and its structure may differ.", "known_errors": "An initial-state shift can have the wrong sign beside a defect: in our first 450 or so defects, r²SCAN's hole added 0.4 to 1.0 eV at a hydroxyl, and took 0.3 to 1.0 eV from a metal with trapped electrons, 0.2 ± 0.1 from a hydride's metal and 0.1 ± 0.2 from an O beside a vacancy. Beside a charged defect that was alone, with no free carriers, the shifts would be roughly 0.2 eV higher for each positive charge and lower for each negative one, which can be 100% of them, and that isn't added. The few drawn atoms leave the zero of the shifts with a hole unsure by about 0.04 eV, or 8% of a shift of 0.5 eV. In five defects' cells, a cutoff of 600 eV or four k-points moved r²SCAN's shifts by at most 0.01 eV, or 2% of their mean size. Between gases, such shifts were within about 5% of those of PySCF with all electrons, though each metal had only two or three gases. No larger cell was tried, and no second code has repeated a film.", "lab_check": "Against hydroxyls' measured O 1s shifts in eight crystalline hydroxides and oxyhydroxides, r²SCAN's were 14% (0.16 eV) off on average, mostly too small, which passes our bar of 25%. LAK's and HSE06's were 12% off. In amorphous InGaZnO₄, ZnGa₂O₄ and ZnAl₂O₄, seven separations of O 1s from a metal's line, less the same in that metal's own oxide, were 92% (0.23 eV) off in r²SCAN, which misses that bar, though the sources themselves scatter by 0.1 to 0.3 eV. The shifts of metal–metal bonds in GaSe and InSe had the right sign and were 33% too small, but are too few for a test. No shift at a vacancy or a hydride was checked.", "series": "XPS shifts: single H atoms in oxygen vacancies in amorphous Ga–Zn oxide (Ga:Zn = 1:1)", "cell": {"name": "cell 1, site 110", "atoms_with_no_defect": "Ga36 Zn36 O90", "side_Å": 12.61, "film's_density_g/cm³": 5.17}, "charge": "−1", "hydrogen_is": "H on metal", "metals_about_the_vacant_site_in_the_perfect_film": "GaZn3", "atoms_within_4_Å_of_the_defect_or_described_below,_by_their_numbers_in_this_cell,_xyz_in_Å": "the vacant site: -1.92 0.35 -0.92; H 161: 0.00 0.00 0.00; Ga 12: -2.68 1.56 -1.36; Zn 57: -1.22 0.78 0.69; Zn 52: -0.54 -0.13 -1.84; Zn 40: -3.16 -1.00 -1.64; Zn 44: 1.37 0.79 1.84; O 75: -1.28 2.75 -0.59; O 123: 1.37 0.21 -2.10; Zn 58: 0.07 -2.35 1.23; O 153: 0.61 -0.84 2.47; O 80: -0.11 2.09 1.79; O 73: -4.25 1.85 -0.48; O 142: 1.55 -2.48 -0.02; O 94: -1.80 -2.25 0.68; O 149: -0.54 -2.08 -2.08; O 136: -4.33 -1.18 -0.01; Zn 62: 2.21 -1.38 -1.55; O 97: -2.49 0.26 2.09; O 155: -0.98 0.21 -3.82; O 92: -2.73 2.62 -2.90; Zn 68: 1.88 1.97 -1.76; O 127: -3.94 -0.46 -3.38; Ga 16: -3.23 -1.41 1.54; Ga 10: -5.27 0.40 -0.35; O 101: 3.10 1.15 1.00; Ga 1: 0.04 3.46 0.54; Ga 28: -1.46 -3.26 -0.96; Zn 55: -1.05 -0.50 3.48; O 119: -3.19 -3.02 -1.67; Zn 51: -1.09 3.64 -2.40; Ga 32: -2.51 -0.55 -4.51; O 121: 1.63 3.45 -0.49", "about_this_form": ["Its H is bonded as at charge +1, and metals nearby trap the two further electrons. Except in Ga-rich films with no In, such forms nearly always lie over their site's form at +1 in HSE06, even with the Fermi level at the conduction edge."], "atoms": [{"line": "O 1s of atom 97", "is": "the most changed O within 4 Å", "neighbours_(and_how_many_O_each_metal_has)": "Ga at 1.91 Å (4 O), Zn at 1.96 Å (3 O), Zn at 2.07 Å (4 O), Zn at 2.14 Å (4 O)", "from_the_defect_Å": 3.06, "in_the_perfect_film": "Ga at 1.89 Å (4 O), Zn at 1.97 Å (4 O), Zn at 2.00 Å (4 O), Zn at 2.13 Å (4 O)", "moved_from_there_Å": 0.22, "initial-state_shift_in_r²SCAN_eV": 0.56, "of_which_the_change_from_the_perfect_film_eV": 0.48, "shift_with_the_hole_eV": {"r²SCAN": 0.35, "LAK": 0.35, "HSE06": 0.34}}, {"line": "Zn 2p of atom 57", "is": "the nearest metal to an H on metal", "neighbours": "O at 1.96, 2.04 and 2.35 Å; H at 1.60 Å; nearest metal Ga at 2.64 Å", "from_the_defect_Å": 1.6, "in_the_perfect_film": "O at 1.94, 1.97, 2.01 and 2.03 Å; nearest metal Zn at 2.79 Å", "moved_from_there_Å": 0.31, "initial-state_shift_in_r²SCAN_eV": 1.19, "of_which_the_change_from_the_perfect_film_eV": 0.86, "shift_with_the_hole_eV": {"r²SCAN": 0.55, "LAK": 0.56, "HSE06": 0.53}}, {"line": "Ga 2p of atom 12", "is": "a metal with a share of the trapped electrons", "neighbours": "O at 1.82, 1.87 and 1.99 Å; nearest metal Zn at 2.62 Å", "from_the_defect_Å": 1.5, "in_the_perfect_film": "O at 1.78, 1.85, 1.85 and 1.89 Å; nearest metal Zn at 2.76 Å", "moved_from_there_Å": 0.54, "s_electrons_gained_in_r²SCAN": 0.09, "initial-state_shift_in_r²SCAN_eV": 0.01, "of_which_the_change_from_the_perfect_film_eV": 0.22, "shift_with_the_hole_eV": {"r²SCAN": -0.54, "LAK": -0.53, "HSE06": -0.56}}, {"line": "Zn 2p of atom 40", "is": "a metal with a share of the trapped electrons", "neighbours": "O at 1.99, 2.02 and 2.02 Å; nearest metal Ga at 2.62 Å", "from_the_defect_Å": 1.97, "in_the_perfect_film": "O at 1.96, 1.98, 2.00 and 2.05 Å; nearest metal Ga at 2.84 Å", "moved_from_there_Å": 0.13, "s_electrons_gained_in_r²SCAN": 0.06, "initial-state_shift_in_r²SCAN_eV": 0.98, "of_which_the_change_from_the_perfect_film_eV": 0.6, "shift_with_the_hole_eV": {"r²SCAN": 0.31, "LAK": 0.34, "HSE06": 0.29}}], "other_atoms_within_4_Å": {"columns": "the atom (and its neighbours), its distance from the defect in Å, its initial-state shift in r²SCAN, and the change in that from the perfect film, in eV", "rows": ["Zn 52 (3 O and 1 H, was 4 O) 1.73 0.40 0.73", "Zn 44 (4 O) 2.42 0.23 -0.08", "O 75 (Ga2Zn2, was Ga2Zn) 2.50 -0.01 0.16", "O 123 (Zn3) 2.51 -0.80 -0.39", "Zn 58 (5 O) 2.65 -0.43 0.18", "O 153 (GaZn3, was Zn4) 2.68 -0.28 -0.07", "O 80 (GaZn3) 2.75 0.42 -0.04", "O 73 (Ga2) 2.80 -0.77 -0.21", "O 142 (GaZn3) 2.92 -0.47 0.03", "O 94 (Ga2Zn) 2.96 -0.13 0.14", "O 149 (Ga2Zn) 2.99 -0.08 0.02", "O 136 (Ga2Zn2) 3.00 0.26 0.11", "Zn 62 (4 O) 3.03 -0.27 -0.09", "O 155 (Ga2Zn) 3.06 -0.12 -0.27", "O 92 (Ga2Zn) 3.12 -0.04 -0.06", "Zn 68 (4 O) 3.24 0.22 0.03", "O 127 (Ga2Zn) 3.29 0.10 -0.20", "Ga 16 (4 O) 3.29 -0.11 0.20", "Ga 10 (4 O) 3.40 -0.23 0.02", "O 101 (GaZn3) 3.46 0.19 0.04", "Ga 1 (4 O) 3.50 0.30 0.17", "Ga 28 (5 O) 3.65 0.10 0.00", "Zn 55 (4 O) 3.67 -0.16 0.03", "O 119 (GaZn3) 3.68 0.30 -0.01", "Zn 51 (5 O) 3.70 0.25 0.04", "Ga 32 (4 O) 3.75 0.12 -0.12", "O 121 (GaZn3) 3.85 0.35 0.08"]}, "initial-state_shifts_in_r²SCAN_of_the_cell's_89_O": {"mean_change_from_the_perfect_film_of_the_16_within_4_Å_eV": -0.01, "greatest_eV": {"here": 0.74, "at_the_same_sites_in_the_perfect_film": 0.8}, "number_over_+0.8_eV": {"here": 0, "at_the_same_sites_in_the_perfect_film": 1}}, "rough_addition_to_the_shifts_beside_the_defect_if_it_were_alone,_with_no_background_or_free_carriers,_as_a_point_charge_in_the_film's_calculated_static_permittivity_eV": -0.25, "mean_seconds_for_one_hole_on_16_vCPUs,_with_the_last_two_starting_from_r²SCAN's_orbitals": {"the start in PBEsol": 281, "r²SCAN": 307, "LAK": 366, "HSE06": 2808}, "run_times": ["r²SCAN ground state, with core levels and field gradients, in VASP, 2 runs (162 atoms): 470 to 800 s each on 16 vCPUs (AMD EPYC, Intel Xeon).", "single points with a core hole in r²SCAN, then LAK, then HSE06, in VASP, 4 runs (162 atoms): 3,023 to 4,486 s each on 16 vCPUs (AMD EPYC).", "LAK ground state, with core levels and field gradients, in VASP (162 atoms): 583 s on 16 vCPUs (AMD EPYC).", "HSE06 ground state, with core levels and field gradients, in VASP (162 atoms): 3,619 s on 16 vCPUs (AMD EPYC)."]}